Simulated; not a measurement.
{"formula": "Ca3AuAl3", "space_group": "C2/m", "property": "electric field gradients and quadrupole couplings", "method": {"name": "r²SCAN", "program": "dft", "known_error": "These runs use's own PAW data, which differ from the ground state's."}, "notes": ["The gradients are for atoms at rest. Vzz is the tensor's principal value of largest size. A coupling is the size of eQVzz/h, for the isotope's tabulated quadrupole moment Q (Stone, IAEA, INDC(NDS)-0833, 2021). A site's number counts its element's sites in the structure's order.", "Spin–orbit coupling is left out, which can move the gradients at and beside Au. In our tests it moved some heavy elements' by next to nothing, and Bi's in Bi₂Se₃ by over half."], "caution": "Some of these results are doubtful; see the notes after them.", "structure": {"cell": {"a": 11.115, "b": 4.547, "c": 15.009, "beta": 110.13}, "sites": [["Ca", "4i", 0.0249, 0, 0.3831], ["Ca", "4i", 0.1064, 0, 0.922], ["Ca", "4i", 0.2492, 0, 0.2322], ["Au", "4i", 0.2544, 0, 0.6062], ["Al", "4i", 0.3493, 0, 0.4621], ["Al", "4i", 0.3998, 0, 0.9217], ["Al", "4i", 0.4514, 0, 0.7625]], "relaxed_in": "r²SCAN", "starting_structure": "a calculated one from the Alexandria database"}, "values": {"sites": {"Ca1": {"Vzz_1e21_V_per_m2": -1.15, "asymmetry": 0.48, "isotope": "43Ca", "quadrupole_coupling_size_MHz": 1.13, "highest_NQR_line_MHz": 0.237}, "Ca2": {"Vzz_1e21_V_per_m2": -0.67, "asymmetry": 0.44, "isotope": "43Ca", "quadrupole_coupling_size_MHz": 0.659, "highest_NQR_line_MHz": 0.138}, "Ca3": {"Vzz_1e21_V_per_m2": 0.49, "asymmetry": 0.85, "isotope": "43Ca", "quadrupole_coupling_size_MHz": 0.479, "highest_NQR_line_MHz": 0.095}, "Au": {"Vzz_1e21_V_per_m2": 17.0, "asymmetry": 0.11, "Vzz_axis": "towards a neighbouring Al", "isotope": "197Au", "quadrupole_coupling_size_MHz": 225, "highest_NQR_line_MHz": 113}, "Al1": {"Vzz_1e21_V_per_m2": -2.36, "asymmetry": 0.2, "isotope": "27Al", "quadrupole_coupling_size_MHz": 8.37, "highest_NQR_line_MHz": 2.49}, "Al2": {"Vzz_1e21_V_per_m2": -1.04, "asymmetry": 0.52, "isotope": "27Al", "quadrupole_coupling_size_MHz": 3.7, "highest_NQR_line_MHz": 1.06}, "Al3": {"Vzz_1e21_V_per_m2": 1.18, "asymmetry": 0.72, "isotope": "27Al", "quadrupole_coupling_size_MHz": 4.17, "highest_NQR_line_MHz": 1.16}}}, "ground_state": {"method": "r²SCAN", "program": "dft", "energy_above_hull_meV_per_atom": 62, "magnetic_order": "none"}, "notes_on_the_results": {"notes": ["By Löwdin's projections in the DFT code, Au's d orbitals hold 9.58 electrons, and dxy + dx²−y² − (dxz + dyz)/2 − dz² is −0.02, with z along the axis of Vzz. These counts move charge from anions to cations, so they compare only between sites with like neighbours, and to about 0.03 electron. A positive imbalance makes Vzz more positive, but uneven p orbitals, which aren't counted, often outweigh it.", "The gradient at Au is less sure than the known error says. Those of linear gold(I) were 11 to 38% too small, and those of square-planar gold(III) up to 1.9 mm/s off, most of all where the measured one is near zero.", "At Ca1, Ca2, Ca3, Al1, Al2 and Al3, a coarser mesh of k-points may change the gradient by up to a quarter, or by 0.04 × 10²¹ V/m² where it is small.", "Where the asymmetry is near 1, Vzz's sign and axis say little."]}, "run_times": {"this_property": ["r²SCAN single point with electric field gradients (14 atoms, 576 k-points): 97 s on 4 vCPUs (Intel Xeon).", "r²SCAN single point with electric field gradients on a coarser k-mesh as a check (14 atoms, 288 k-points): 1.8 min on 4 vCPUs (Intel Xeon).", "r²SCAN single point (14 atoms, 288 k-points): 14 s on 16 vCPUs (AMD EPYC).", "Together these used 18 vCPU-minutes."]}}